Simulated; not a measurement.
{"material": "Si₀.₁₂₅Ge₀.₈₇₅/ZnSe on Ge(110)", "family": "junctions between semiconductors of different families", "design": {"substrate": "Ge", "face": "110", "first": "Si0.125Ge0.875", "second": "ZnSe"}, "junction": "Si₀.₁₂₅Ge₀.₈₇₅/ZnSe on Ge(110)", "substrate": "Ge", "face": "110", "method": "VASP. Each layer is strained to the substrate's lattice and relaxed in r²SCAN+rVV10. Its band edges are HSE06's, plus the shift that spin–orbit coupling gives the valence edge in r²SCAN. A superlattice of the two, relaxed in r²SCAN, lines them up. An alloy's conduction edge is the centre of its lowest unfolded valley. Its valence edge comes from the centre of its cell's three top levels, split again by the standard three-band formula, with its parents' calculated splitting under this strain and the cell's own strength of spin–orbit coupling.", "check_against_measurements": {"summary": "Against 14 measured junctions between families, the barrier for holes missed by 0.38 eV on average and by up to 0.75. Ten have germanium or its tin alloy as one side, six of them from one laboratory, and all ten steps came out too large in size. Only two join a III–V to a II–VI, and both came out about 0.2 eV too small. The other two, with silicon and copper chloride, came out 0.6 eV too small, and silicon-rich layers were left out of these rules after that was seen. Ten were measured on (001), where the offset depends on the interface's make-up, and all were calculated on (110). Barriers for electrons missed by 0.34 on average, their changes were no better than predicting none, and the gaps weren't scored.", "properties": {"barrier for holes": {"bar": "missed, with values 0.38 eV off on average against a bar of 0.34, though its error in a change is 0.17 where predicting no change has 0.49", "least_change_taken_as_resolved": "0.65 eV"}}, "failed": {"barrier for electrons": "an error in a change of 0.34 eV, against a bar of 0.17 and 0.33 for predicting no change"}}, "limits": "The atoms are at rest and the interfaces abrupt. Each layer is taken as coherent and uniform, whether or not it could be grown so. This method's gaps are mostly too small, by up to about 0.3 eV in cubic III–V compounds, 0.5 in cubic II–VI ones and 0.9 in ZnO, so it can close a narrow gap that is really open. Real interfaces between families mix and dope each other, which is left out. Against the centre of the top levels in cells of 256 atoms, in r²SCAN without spin–orbit coupling, an alloy's valence edge was mostly within 0.04 eV, but up to 0.12 too low in alloys of very unlike anions, whose highest, partly localised level lay up to 0.18 above it. The small cell also mixes the valleys, so the conduction edge can lie 0.3 eV above the cell's lowest level, and is then uncertain by about 0.1.", "definition": "A barrier is the step in energy that a carrier meets in passing from the first layer into the second, as the mean of the superlattice's two interfaces. For electrons it is the second layer's conduction edge less the first's, and for holes the first layer's valence edge less the second's.", "barriers_eV": {"HSE06": {"electrons": 0.062, "holes": 1.543}, "HSE06 with spin–orbit coupling": {"electrons": 0.062, "holes": 1.49}}, "alignment_as_calculated": "of type I, with both carriers in the first layer, though its smaller barrier is near enough to zero for the method's error to change the type", "first_layer": {"material": "Si0.125Ge0.875", "cell": "one special quasirandom structure of 32 atoms", "unstrained_a_by_Vegards_law_A": 5.623, "mean_strain_in_plane_percent": 0.48, "strain_along_growth_axis_percent": -0.28, "mean_tensile_stress_in_plane_GPa": 0.9, "mean_bond_lengths_A": {"Ge–Ge": 2.45, "Si–Ge": 2.412, "Si–Si": 2.372}, "band_gap_eV": {"HSE06": 0.837, "HSE06 with spin–orbit coupling": 0.767}, "HSE06_valleys_above_conduction_edge_eV": {"L": [0.02, 0.0, 0.09, 0.09], "Δ": [0.16, 0.16, 0.18], "X": [0.32, 0.29, 0.28], "Γ": [0.31]}, "splitting_of_top_two_valence_bands_from_its_parents_under_this_strain_eV": 0.04, "small_cells_own_highest_level_above_the_valence_edge_eV": 0.006, "structure_before_relaxing": {"cell_A": [[7.99, 0.0, 0.0], [0.0, 11.3, 0.0], [0.0, 0.0, 7.929]], "symbols": ["Si", "Si", "Ge", "Ge", "Ge", "Ge", "Ge", "Si", "Ge", "Ge", "Ge", "Ge", "Ge", "Ge", "Ge", "Si", "Ge", "Ge", "Ge", "Ge", "Ge", "Ge", "Ge", "Ge", "Ge", "Ge", "Ge", "Ge", "Ge", "Ge", "Ge", "Ge"], "positions_A": [[0.0, 0.0, 0.991], [0.0, 1.412, 2.973], [1.998, 2.825, 2.973], [1.998, 4.238, 0.991], [0.0, 0.0, 4.956], [0.0, 1.412, 6.938], [1.998, 2.825, 6.938], [1.998, 4.238, 4.956], [0.0, 5.65, 0.991], [0.0, 7.062, 2.973], [1.998, 8.475, 2.973], [1.998, 9.888, 0.991], [0.0, 5.65, 4.956], [0.0, 7.062, 6.938], [1.998, 8.475, 6.938], [1.998, 9.888, 4.956], [3.995, 0.0, 0.991], [3.995, 1.412, 2.973], [5.993, 2.825, 2.973], [5.993, 4.238, 0.991], [3.995, 0.0, 4.956], [3.995, 1.412, 6.938], [5.993, 2.825, 6.938], [5.993, 4.238, 4.956], [3.995, 5.65, 0.991], [3.995, 7.062, 2.973], [5.993, 8.475, 2.973], [5.993, 9.888, 0.991], [3.995, 5.65, 4.956], [3.995, 7.062, 6.938], [5.993, 8.475, 6.938], [5.993, 9.888, 4.956]]}, "structure_after_relaxing": {"cell_A": [[7.99, 0.0, 0.0], [0.0, 11.3, 0.0], [0.0, 0.0, 7.93]], "symbols": ["Si", "Si", "Ge", "Ge", "Ge", "Ge", "Ge", "Si", "Ge", "Ge", "Ge", "Ge", "Ge", "Ge", "Ge", "Si", "Ge", "Ge", "Ge", "Ge", "Ge", "Ge", "Ge", "Ge", "Ge", "Ge", "Ge", "Ge", "Ge", "Ge", "Ge", "Ge"], "positions_A": [[0.005, 0.026, 1.017], [0.008, 1.393, 2.956], [1.965, 2.816, 2.996], [1.993, 4.234, 0.995], [0.028, -0.003, 4.929], [0.009, 1.393, 6.957], [1.991, 2.84, 6.915], [1.989, 4.227, 4.951], [0.005, 5.654, 0.991], [0.009, 7.066, 2.982], [1.994, 8.502, 2.997], [1.966, 9.92, 0.996], [0.028, 5.624, 4.956], [0.009, 7.066, 6.93], [1.989, 8.508, 6.917], [1.993, 9.896, 4.952], [3.99, 0.004, 0.992], [3.986, 1.416, 2.982], [6.024, 2.786, 2.974], [5.997, 4.233, 0.995], [3.967, -0.025, 4.956], [3.985, 1.416, 6.931], [5.997, 2.809, 6.938], [6.002, 4.227, 4.952], [3.99, 5.648, 0.995], [3.986, 7.071, 2.978], [5.997, 8.472, 2.975], [6.024, 9.919, 0.996], [3.968, 5.618, 4.952], [3.986, 7.072, 6.934], [6.002, 8.478, 6.939], [5.997, 9.896, 4.953]]}}, "second_layer": {"material": "ZnSe", "cell": "four atoms", "unstrained_a_by_Vegards_law_A": 5.647, "mean_strain_in_plane_percent": 0.05, "strain_along_growth_axis_percent": -0.03, "mean_tensile_stress_in_plane_GPa": 0.1, "mean_bond_lengths_A": {"Zn–Se": 2.446}, "band_gap_eV": {"HSE06": 2.442, "HSE06 with spin–orbit coupling": 2.319}, "HSE06_valleys_above_conduction_edge_eV": {"Γ": [0.0], "L": [1.22, 1.22, 1.22, 1.22], "X": [1.38, 1.38, 1.39], "Δ": [1.51, 1.51, 1.51]}, "r2SCAN_splitting_of_top_two_valence_bands_eV": 0.002, "structure_before_relaxing": {"cell_A": [[3.995, 0.0, 0.0], [0.0, 5.65, 0.0], [0.0, 0.0, 3.992]], "symbols": ["Zn", "Se", "Zn", "Se"], "positions_A": [[0.0, 0.0, 0.998], [0.0, 1.412, 2.994], [1.998, 2.825, 2.994], [1.998, 4.238, 0.998]]}, "structure_after_relaxing": {"cell_A": [[3.995, 0.0, 0.0], [0.0, 5.65, 0.0], [0.0, 0.0, 3.992]], "symbols": ["Zn", "Se", "Zn", "Se"], "positions_A": [[0.0, 0.0, 0.998], [0.0, 1.412, 2.994], [1.998, 2.825, 2.994], [1.998, 4.238, 0.998]]}}, "superlattice_before_relaxing": {"cell_A": [[7.99, 0.0, 0.0], [0.0, 11.3, 0.0], [0.0, 0.0, 31.827]], "symbols": ["Si", "Si", "Ge", "Ge", "Ge", "Ge", "Ge", "Si", "Ge", "Ge", "Ge", "Ge", "Ge", "Ge", "Ge", "Si", "Ge", "Ge", "Ge", "Ge", "Ge", "Ge", "Ge", "Ge", "Ge", "Ge", "Ge", "Ge", "Ge", "Ge", "Ge", "Ge", "Si", "Si", "Ge", "Ge", "Ge", "Ge", "Ge", "Si", "Ge", "Ge", "Ge", "Ge", "Ge", "Ge", "Ge", "Si", "Ge", "Ge", "Ge", "Ge", "Ge", "Ge", "Ge", "Ge", "Ge", "Ge", "Ge", "Ge", "Ge", "Ge", "Ge", "Ge", "Zn", "Se", "Zn", "Se", "Zn", "Se", "Zn", "Se", "Zn", "Se", "Zn", "Se", "Zn", "Se", "Zn", "Se", "Zn", "Se", "Zn", "Se", "Zn", "Se", "Zn", "Se", "Zn", "Se", "Zn", "Se", "Zn", "Se", "Zn", "Se", "Zn", "Se", "Zn", "Se", "Zn", "Se", "Zn", "Se", "Zn", "Se", "Zn", "Se", "Zn", "Se", "Zn", "Se", "Zn", "Se", "Zn", "Se", "Zn", "Se", "Zn", "Se", "Zn", "Se", "Zn", "Se", "Zn", "Se", "Zn", "Se"], "positions_A": [[0.005, 0.026, 1.017], [0.008, 1.393, 2.956], [1.965, 2.816, 2.996], [1.993, 4.234, 0.995], [0.028, 11.297, 4.929], [0.009, 1.393, 6.957], [1.991, 2.84, 6.915], [1.989, 4.227, 4.951], [0.005, 5.654, 0.991], [0.009, 7.066, 2.982], [1.994, 8.502, 2.997], [1.966, 9.92, 0.996], [0.028, 5.624, 4.956], [0.009, 7.066, 6.93], [1.989, 8.508, 6.917], [1.993, 9.896, 4.952], [3.99, 0.004, 0.992], [3.986, 1.416, 2.982], [6.024, 2.786, 2.974], [5.997, 4.233, 0.995], [3.967, 11.275, 4.956], [3.985, 1.416, 6.931], [5.997, 2.809, 6.938], [6.002, 4.227, 4.952], [3.99, 5.648, 0.995], [3.986, 7.071, 2.978], [5.997, 8.472, 2.975], [6.024, 9.919, 0.996], [3.968, 5.618, 4.952], [3.986, 7.072, 6.934], [6.002, 8.478, 6.939], [5.997, 9.896, 4.953], [0.005, 0.026, 8.947], [0.008, 1.393, 10.886], [1.965, 2.816, 10.926], [1.993, 4.234, 8.925], [0.028, 11.297, 12.859], [0.009, 1.393, 14.887], [1.991, 2.84, 14.845], [1.989, 4.227, 12.881], [0.005, 5.654, 8.921], [0.009, 7.066, 10.912], [1.994, 8.502, 10.927], [1.966, 9.92, 8.926], [0.028, 5.624, 12.886], [0.009, 7.066, 14.86], [1.989, 8.508, 14.847], [1.993, 9.896, 12.882], [3.99, 0.004, 8.922], [3.986, 1.416, 10.912], [6.024, 2.786, 10.904], [5.997, 4.233, 8.925], [3.967, 11.275, 12.886], [3.985, 1.416, 14.861], [5.997, 2.809, 14.868], [6.002, 4.227, 12.882], [3.99, 5.648, 8.925], [3.986, 7.071, 10.908], [5.997, 8.472, 10.905], [6.024, 9.919, 8.926], [3.968, 5.618, 12.882], [3.986, 7.072, 14.864], [6.002, 8.478, 14.869], [5.997, 9.896, 12.883], [7.99, 0.0, 16.858], [7.99, 1.412, 18.854], [1.998, 2.825, 18.854], [1.998, 4.238, 16.858], [7.99, 0.0, 20.85], [7.99, 1.412, 22.846], [1.998, 2.825, 22.846], [1.998, 4.238, 20.85], [7.99, 0.0, 24.841], [7.99, 1.412, 26.837], [1.998, 2.825, 26.837], [1.998, 4.238, 24.841], [7.99, 0.0, 28.833], [7.99, 1.412, 30.829], [1.998, 2.825, 30.829], [1.998, 4.238, 28.833], [7.99, 5.65, 16.858], [7.99, 7.062, 18.854], [1.998, 8.475, 18.854], [1.998, 9.888, 16.858], [7.99, 5.65, 20.85], [7.99, 7.062, 22.846], [1.998, 8.475, 22.846], [1.998, 9.888, 20.85], [7.99, 5.65, 24.841], [7.99, 7.062, 26.837], [1.998, 8.475, 26.837], [1.998, 9.888, 24.841], [7.99, 5.65, 28.833], [7.99, 7.062, 30.829], [1.998, 8.475, 30.829], [1.998, 9.888, 28.833], [3.995, 0.0, 16.858], [3.995, 1.412, 18.854], [5.993, 2.825, 18.854], [5.993, 4.238, 16.858], [3.995, 0.0, 20.85], [3.995, 1.412, 22.846], [5.993, 2.825, 22.846], [5.993, 4.238, 20.85], [3.995, 0.0, 24.841], [3.995, 1.412, 26.837], [5.993, 2.825, 26.837], [5.993, 4.238, 24.841], [3.995, 0.0, 28.833], [3.995, 1.412, 30.829], [5.993, 2.825, 30.829], [5.993, 4.238, 28.833], [3.995, 5.65, 16.858], [3.995, 7.062, 18.854], [5.993, 8.475, 18.854], [5.993, 9.888, 16.858], [3.995, 5.65, 20.85], [3.995, 7.062, 22.846], [5.993, 8.475, 22.846], [5.993, 9.888, 20.85], [3.995, 5.65, 24.841], [3.995, 7.062, 26.837], [5.993, 8.475, 26.837], [5.993, 9.888, 24.841], [3.995, 5.65, 28.833], [3.995, 7.062, 30.829], [5.993, 8.475, 30.829], [5.993, 9.888, 28.833]]}, "superlattice_after_relaxing": {"cell_A": [[7.99, 0.0, 0.0], [0.0, 11.3, 0.0], [0.0, 0.0, 31.827]], "symbols": ["Si", "Si", "Ge", "Ge", "Ge", "Ge", "Ge", "Si", "Ge", "Ge", "Ge", "Ge", "Ge", "Ge", "Ge", "Si", "Ge", "Ge", "Ge", "Ge", "Ge", "Ge", "Ge", "Ge", "Ge", "Ge", "Ge", "Ge", "Ge", "Ge", "Ge", "Ge", "Si", "Si", "Ge", "Ge", "Ge", "Ge", "Ge", "Si", "Ge", "Ge", "Ge", "Ge", "Ge", "Ge", "Ge", "Si", "Ge", "Ge", "Ge", "Ge", "Ge", "Ge", "Ge", "Ge", "Ge", "Ge", "Ge", "Ge", "Ge", "Ge", "Ge", "Ge", "Zn", "Se", "Zn", "Se", "Zn", "Se", "Zn", "Se", "Zn", "Se", "Zn", "Se", "Zn", "Se", "Zn", "Se", "Zn", "Se", "Zn", "Se", "Zn", "Se", "Zn", "Se", "Zn", "Se", "Zn", "Se", "Zn", "Se", "Zn", "Se", "Zn", "Se", "Zn", "Se", "Zn", "Se", "Zn", "Se", "Zn", "Se", "Zn", "Se", "Zn", "Se", "Zn", "Se", "Zn", "Se", "Zn", "Se", "Zn", "Se", "Zn", "Se", "Zn", "Se", "Zn", "Se", "Zn", "Se", "Zn", "Se"], "positions_A": [[0.005, 0.081, 1.093], [0.01, 1.554, 2.951], [1.962, 2.978, 3.017], [1.995, 4.275, 0.945], [0.027, 11.441, 4.915], [0.009, 1.542, 6.94], [1.993, 2.987, 6.926], [1.99, 4.374, 4.968], [0.006, 5.679, 1.089], [0.012, 7.234, 2.977], [1.993, 8.672, 3.015], [1.948, 9.974, 0.949], [0.028, 5.768, 4.942], [0.01, 7.214, 6.916], [1.989, 8.658, 6.929], [1.993, 10.046, 4.971], [3.992, 0.021, 1.09], [3.985, 1.585, 2.971], [6.028, 2.945, 2.987], [5.998, 4.282, 0.943], [3.969, 11.42, 4.939], [3.987, 1.564, 6.915], [5.998, 2.957, 6.949], [6.001, 4.373, 4.965], [3.992, 5.673, 1.101], [3.985, 7.244, 2.973], [5.999, 8.636, 2.985], [6.045, 9.979, 0.946], [3.968, 5.764, 4.936], [3.985, 7.22, 6.919], [6.001, 8.625, 6.952], [5.998, 10.04, 4.969], [0.006, 0.176, 8.925], [0.008, 1.54, 10.856], [1.965, 2.957, 10.933], [1.994, 4.381, 8.935], [0.029, 11.463, 12.825], [0.013, 1.456, 14.902], [1.997, 2.873, 14.74], [1.991, 4.396, 12.874], [0.006, 5.801, 8.906], [0.008, 7.211, 10.896], [1.993, 8.645, 10.936], [1.965, 10.069, 8.936], [0.029, 5.788, 12.876], [0.013, 7.108, 14.927], [1.994, 8.525, 14.734], [1.992, 10.065, 12.88], [3.99, 0.151, 8.906], [3.988, 1.56, 10.894], [6.025, 2.93, 10.913], [5.997, 4.382, 8.935], [3.966, 11.44, 12.875], [3.98, 1.459, 14.927], [5.992, 2.836, 14.761], [6.0, 4.397, 12.881], [3.99, 5.796, 8.907], [3.987, 7.22, 10.885], [5.997, 8.619, 10.916], [6.026, 10.069, 8.936], [3.966, 5.78, 12.856], [3.98, 7.107, 14.911], [5.995, 8.488, 14.756], [5.998, 10.066, 12.888], [7.994, -0.021, 16.785], [7.987, 1.26, 18.886], [1.995, 2.657, 18.856], [1.997, 4.146, 16.879], [7.989, -0.143, 20.878], [7.99, 1.271, 22.869], [1.996, 2.682, 22.835], [1.995, 4.094, 20.84], [7.991, -0.14, 24.865], [7.991, 1.27, 26.867], [1.998, 2.681, 26.814], [1.997, 4.096, 24.827], [7.991, -0.177, 28.843], [7.99, 1.298, 30.859], [2.008, 2.8, 30.898], [1.999, 4.086, 28.804], [7.993, 5.631, 16.804], [7.987, 6.913, 18.899], [1.996, 8.308, 18.857], [1.998, 9.792, 16.878], [7.989, 5.504, 20.882], [7.99, 6.923, 22.864], [1.996, 8.333, 22.834], [1.996, 9.746, 20.84], [7.991, 5.506, 24.852], [7.991, 6.919, 26.844], [1.998, 8.328, 26.811], [1.997, 9.748, 24.828], [7.992, 5.485, 28.825], [7.991, 6.972, 30.796], [1.987, 8.47, 30.912], [2.001, 9.735, 28.8], [3.991, -0.02, 16.803], [3.996, 1.264, 18.897], [5.992, 2.665, 18.86], [5.991, 4.145, 16.879], [3.993, -0.145, 20.881], [3.994, 1.273, 22.864], [5.993, 2.68, 22.836], [5.992, 4.095, 20.845], [3.994, -0.144, 24.851], [3.995, 1.272, 26.841], [5.993, 2.68, 26.81], [5.993, 4.097, 24.827], [3.996, -0.165, 28.818], [3.999, 1.317, 30.792], [5.986, 2.81, 30.893], [5.993, 4.087, 28.797], [3.99, 5.636, 16.796], [3.996, 6.913, 18.896], [5.991, 8.315, 18.862], [5.991, 9.792, 16.879], [3.993, 5.504, 20.881], [3.994, 6.923, 22.866], [5.992, 8.332, 22.836], [5.992, 9.748, 20.845], [3.994, 5.506, 24.856], [3.995, 6.918, 26.85], [5.993, 8.327, 26.808], [5.993, 9.748, 24.828], [3.996, 5.495, 28.842], [3.998, 6.989, 30.817], [6.008, 8.477, 30.907], [5.991, 9.735, 28.794]]}, "run_times": ["r²SCAN+rVV10 relaxation of a strained layer in VASP, 2 runs (4 to 32 atoms): 89 to 2,198 s each on 16 vCPUs (AMD EPYC, Intel Xeon).", "r²SCAN and HSE06 levels of a strained layer in VASP, 2 runs (4 to 32 atoms): 162 to 4,660 s each on 16 vCPUs (AMD EPYC).", "r²SCAN levels of a strained layer, without and with spin–orbit coupling, in VASP, 2 runs (4 to 32 atoms): 37 to 1,088 s each on 16 vCPUs (AMD EPYC, Intel Xeon).", "r²SCAN relaxation of the superlattice in VASP (128 atoms): 2,430 s on 60 vCPUs (Intel Xeon)."]}